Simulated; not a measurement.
{"formula": "CuCo3Pd2Se8", "space_group": "R3m", "property": "orbital make-up of the electronic states", "method": {"name": "r²SCAN, with Löwdin's projections of the states", "program": "our DFT code", "known_error": "In our tests on 61 crystals, our DFT code and VASP agreed within 0.05 eV on a centre and 1 point on a share nine times in ten, but another choice of orbitals often changes a share by 10 to 60% of itself, and typically moves a centre by 0.1 eV, or by 0.3 for an early metal's d and 0.7 for a metal's p."}, "notes": ["Our DFT code projects the states on free atoms' orbitals, made orthogonal by Löwdin's method, and our own script averages over energy, so counts and shares are approximate.", "A shell's centre is the mean energy of the middle 80% of its filled states, over all its element's atoms, and its marks are the means around their 10% and 90% points. Its count includes its share of the bonds, so a formally empty shell has one too.", "Energies are from the Fermi level, and states are counted down to −12 eV, or −17 for Se 4p. A shell may have gaps between its marks, so its centre is a mean and needn't be a level. Weight in a distant band can pull a mark far out, and the centre too.", "Densities of states are of both spins, and are converged to about 5%, except beside narrow peaks and in dips. Those at the Fermi level are averaged over about 0.1 eV, so beside a steep edge they take in its tail.", "The rest of the states lies in shells that aren't named, such as most elements' outer s, or in no orbital, as between the atoms. Most metals' empty p shells aren't projected on, so their neighbours' counts and shares take in part of that weight.", "These states are calculated without spin–orbit coupling, which would split Se 4p."], "structure": {"cell": {"a": 7.071, "c": 18.009}, "sites": [["Cu", "3a", 0, 0, 0], ["Co", "9b", 0.1664, 0.8336, 0.2052], ["Pd", "3a", 0, 0, 0.3716], ["Pd", "3a", 0, 0, 0.7437], ["Se", "3a", 0, 0, 0.1339], ["Se", "3a", 0, 0, 0.6072], ["Se", "9b", 0.1516, 0.8484, 0.4649], ["Se", "9b", 0.1788, 0.8212, 0.9462]], "relaxed_in": "r²SCAN", "starting_structure": "a calculated one from the Alexandria database"}, "values": {"filled_shells": {"Cu 3d": {"electrons_per_atom": 9.7, "centre_eV": -2.66, "lower_mark_eV": -4.1, "upper_mark_eV": -1.6}, "Co 3d": {"electrons_per_atom": 7.7, "centre_eV": -1.8, "lower_mark_eV": -4.0, "upper_mark_eV": -0.7}, "Pd 4d": {"electrons_per_atom": 8.9, "centre_eV": -3.33, "lower_mark_eV": -5.5, "upper_mark_eV": -1.3}, "Se 4p": {"electrons_per_atom": 4.4, "centre_eV": -3.83, "lower_mark_eV": -6.1, "upper_mark_eV": -1.1}}, "states_at_the_fermi_level_per_eV_per_atom": 0.49, "mean_states_per_eV_per_atom_in_ranges_from_the_fermi_level": {"−1.5 to 0 eV": 0.96, "−0.3 to 0 eV": 0.52, "0 to 0.3 eV": 0.34, "0 to 1.5 eV": 0.46}, "shares_at_the_fermi_level_percent": {"Se 4p": 53, "Co 3d": 25, "Pd 4d": 13, "Cu 3d": 4, "the rest": 5}, "states_at_the_fermi_level_per_eV_per_atom_of_its_element": {"Cu 3d": 0.29, "Co 3d": 0.57, "Pd 4d": 0.44, "Se 4p": 0.46}}, "ground_state": {"method": "r²SCAN", "program": "our DFT code", "energy_above_hull_meV_per_atom": 16, "magnetic_order": "none"}, "notes_on_the_results": {"notes": ["Within 1.5 eV of the Fermi level the density of states, per eV and atom and averaged over about 0.1 eV, is highest (1.98) at −1.25 eV. It stays above half of that from −1.48 to −0.83 eV. Within 1.5 eV of the Fermi level it is lowest (0.21) at +0.45 eV."]}, "run_times": {"this_property": ["Our DFT code, r²SCAN single point with density of states (14 atoms, 6×6×6 k-mesh, 12×12×12 k-mesh for the density of states): 64 s on 16 vCPUs (AMD EPYC)."]}}